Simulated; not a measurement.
{"formula": "NiSb2", "space_group": "Pnnm", "property": "Mössbauer parameters", "of": {"nucleus": "121Sb"}, "method": {"name": "r²SCAN", "program": "dft", "known_error": "In our tests its isomer shifts missed 16 measured ones by 0.5 mm/s on average, and its quadrupole couplings missed 83 measured ones of various elements, three of them Sb's, by 10% in the median."}, "notes": ["The parameters are for atoms at rest. The coupling is eQVzz, for a tabulated quadrupole moment Q of −543 mb (Stone, IAEA, INDC(NDS)-0833, 2021).", "The isomer shift is against InSb, from the density at the nucleus by a straight line that is fitted to measured shifts. In our tests that line put InSb itself at +0.47 mm/s, and not at zero. How well it ranks similar crystals hasn't been tested.", "Spin–orbit coupling is left out, which can move the gradients at and beside Sb. In our tests it moved some heavy elements' by next to nothing, and Bi's in Bi₂Se₃ by over half."], "structure": {"cell": {"a": 5.162, "b": 6.317, "c": 3.887}, "sites": [["Ni", "2a", 0, 0, 0], ["Sb", "4g", 0.2208, 0.3594, 0]], "relaxed_in": "r²SCAN", "starting_structure": "a measured one from the Crystallography Open Database"}, "values": {"sites": {"Sb": {"isomer_shift_mm_per_s": -0.91, "quadrupole_coupling_mm_per_s": -4.81, "Vzz_1e21_V_per_m2": 11.0, "asymmetry": 0.05, "Vzz_axis": "at 89° to its shortest bond (to Ni)"}}}, "ground_state": {"method": "r²SCAN", "program": "dft", "energy_above_hull_meV_per_atom": 0, "magnetic_order": "none"}, "notes_on_the_results": {"notes": ["By Löwdin's projections, Sb's valence shell holds 1.75 s and 3.35 p electrons, of which the p orbital along the axis of Vzz holds 1.01 electrons, and the two across it 1.17 each on average. These counts move charge from anions to cations, so they compare only between sites with like neighbours, and to about 0.03 electron. So small an imbalance says little about the gradient. In a few test crystals an s electron was worth about −19 mm/s of shift, and a p electron +1."]}, "run_times": {"this_property": ["r²SCAN single point with electric field gradients (6 atoms, 2,970 k-points): 10 s on 16 vCPUs (AMD EPYC).", "r²SCAN single point with electric field gradients (6 atoms, 1,456 k-points): 15 s on 4 vCPUs (AMD EPYC).", "r²SCAN single point (6 atoms, 704 k-points): 18 s on 4 vCPUs (AMD EPYC).", "Together these used 4.9 vCPU-minutes."]}}